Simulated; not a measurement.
{"formula": "TaOBrCl2", "space_group": "C2/m", "property": "electric field gradients and quadrupole couplings", "method": {"name": "r²SCAN+rVV10", "program": "dft", "known_error": "In our tests on 74 crystals, 83 quadrupole couplings of various elements lay typically 10% from the measured ones, and within 25% four times in five, though small ones can be far off."}, "notes": ["The gradients are for atoms at rest. Vzz is the tensor's principal value of largest size. A coupling is the size of eQVzz/h, for the isotope's tabulated quadrupole moment Q (Stone, IAEA, INDC(NDS)-0833, 2021). A site's number counts its element's sites in the structure's order.", "Spin–orbit coupling is left out, which can move the gradients at and beside Ta. In our tests it moved some heavy elements' by next to nothing, and Bi's in Bi₂Se₃ by over half.", "The remaining notes are on the crystal's structure and ground state.", "The gap of a halide in r²SCAN+rVV10 is typically 25 to 35% too narrow, by our tests."], "structure": {"cell": {"a": 12.675, "b": 3.799, "c": 10.982, "beta": 116.68}, "sites": [["Ta", "4i", 0.1173, 0, 0.1906], ["O", "4i", 0.3974, 0, 0.8299], ["Br", "4i", 0.0976, 0, 0.4004], ["Cl", "4i", 0.106, 0, 0.9529], ["Cl", "4i", 0.3176, 0, 0.2779]], "relaxed_in": "r²SCAN+rVV10", "starting_structure": "a calculated one from the Open Quantum Materials Database"}, "values": {"sites": {"Ta": {"Vzz_1e21_V_per_m2": -65.9, "asymmetry": 0.16, "isotope": "181Ta", "quadrupole_coupling_size_MHz": 5055, "highest_NQR_line_MHz": 1080}, "O": {"Vzz_1e21_V_per_m2": -0.65, "asymmetry": 0.42, "isotope": "17O", "quadrupole_coupling_size_MHz": 0.404, "highest_NQR_line_MHz": 0.118}, "Br": {"Vzz_1e21_V_per_m2": 17.3, "asymmetry": 0.68, "isotope": "79Br", "quadrupole_coupling_size_MHz": 129, "highest_NQR_line_MHz": 69.5}, "Cl1": {"Vzz_1e21_V_per_m2": -12.4, "asymmetry": 0.33, "Vzz_axis": "along b", "isotope": "35Cl", "quadrupole_coupling_size_MHz": 24.5, "highest_NQR_line_MHz": 12.4}, "Cl2": {"Vzz_1e21_V_per_m2": 7.69, "asymmetry": 0.64, "Vzz_axis": "towards a neighbouring Ta", "isotope": "35Cl", "quadrupole_coupling_size_MHz": 15.2, "highest_NQR_line_MHz": 8.09}}}, "ground_state": {"method": "r²SCAN+rVV10", "program": "dft", "energy_above_hull_meV_per_atom": 0, "magnetic_order": "none"}, "notes_on_the_results": {"notes": ["By Löwdin's projections, Cl1's p orbital along the axis of Vzz holds 1.92 electrons, and the two across it 1.73 each on average; Cl2's p orbital along the axis of Vzz holds 1.67 electrons, and the two across it 1.81 each on average. These counts move charge from anions to cations, so they compare only between sites with like neighbours, and to about 0.03 electron. In our tests an imbalance of under 0.2 electron followed the gradient poorly."]}, "run_times": {"this_property": ["r²SCAN+rVV10 single point with electric field gradients (10 atoms, 180 k-points): 8 s on 16 vCPUs (Intel Xeon).", "r²SCAN+rVV10 single point (10 atoms, 180 k-points): 10 s on 16 vCPUs (Intel Xeon).", "Together these used 4.8 vCPU-minutes."]}}